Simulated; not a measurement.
{"formula": "Cu3Al", "space_group": "Pm-3m", "property": "core-level shift in X-ray photoemission", "of": {"line": "Cu 2p", "reference": "copper, in space group 225"}, "method": {"name": "r²SCAN without spin–orbit coupling, with a core electron lifted to the Fermi level on one atom in a supercell of 64 atoms, and the valence electrons relaxed (ΔSCF). Our own script subtracts the reference crystal's result", "program": "VASP 6.6.1", "known_error": "In our tests on 43 lines of metals it missed the measured shifts by 0.3 eV on average, and Pd's and Pt's in intermetallics were about 0.6 too high."}, "notes": ["A positive shift is a higher binding energy than the reference's. The initial-state part is from the level's depth in the ground state, and the screening part is positive where the hole is screened less well than in the reference. Satellites, vibrations and surfaces are left out.", "The level's depth is from the crystal's own cell, and the screening part from two runs of the supercell with the same settings, with the hole and without. There the hole's atom is a species of its own, and the others may have softer PAW files.", "The reference was calculated at its measured structure."], "structure": {"cell": {"a": 3.642}, "sites": [["Cu", "3c", 0, 0.5, 0.5], ["Al", "1a", 0, 0, 0]], "relaxed_in": "r²SCAN", "starting_structure": "an ordered model of a disordered alloy, made by putting other elements into a structure from the Materials Project or the Crystallography Open Database and relaxing it with the learned potential PET-OMat"}, "values": {"binding_energy_from_the_fermi_level_eV": 933.31, "binding_energy_shift_eV": 0.61, "initial_state_part_eV": 0.66, "screening_part_eV": -0.05, "counted_from": "the Fermi level", "reference_counted_from": "the Fermi level"}, "ground_state": {"method": "r²SCAN", "program": "our DFT code", "energy_above_hull_meV_per_atom": 11, "magnetic_order": "none"}, "notes_on_the_results": {"notes": ["The remaining notes are on the crystal's structure and ground state.", "The crystal lies 11 meV per atom above another structure of this formula, one from the Materials Project in space group Pmmn."]}, "run_times": {"this_property": ["VASP, r²SCAN ground state with its core levels, 2 runs: 18 s (1 atom, 26×26×26 k-mesh) and 54 s (4 atoms, 4,394 k-points) on 16 vCPUs (AMD EPYC).", "VASP, r²SCAN ΔSCF core-level binding energy from a ground state and a core-hole run, 2 runs: 3.9 min (27 atoms, 4×4×4 k-mesh) and 11 min (64 atoms, 3×3×3 k-mesh) on 16 vCPUs (AMD EPYC).", "Together these used 4.2 vCPU-hours.", "Its runs, timed or not, include those on its reference."]}}